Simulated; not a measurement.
{"property": "binding energies and charge levels of a defect pair", "host": "zinc-blende GaAs", "formula": "GaAs", "space_group": "F-43m", "defect": "Si on a site of As next to Si on a site of Ga", "symbol": "Si_As–Si_Ga", "method": "The defects' values and the gaps are calculated by DFT, and not measured. The main ones are the hybrid HSE06's, with r²SCAN's beside them where those were obtained. The program is the DFT code, a plane-wave PAW code, at 420 eV, with one mean-value k-point in each supercell. In every functional the cell is held at r²SCAN's lattice, and the host's sites and the distances between them are r²SCAN's. At each charge r²SCAN relaxed many starts in the small cell (sites, bonds made or broken, spins and random moves), and the best of those in the main cell. HSE06 then relaxed the best few at the charges that might be stable, with further starts where a carrier might settle on one atom. In the main cell the lowest states' energies add r²SCAN's change from that k-point to a 2×2×2 mesh. Charged cells have Kumagai and Oba's correction (Phys. Rev. B 89, 195205), by our own code, with the static permittivity. Band edges are the perfect crystal's in the same functional, a hybrid's from a coarse mesh plus r²SCAN's change to a fine one, and they aren't shifted to the measured gap. As a check of the size, r²SCAN's lowest structures were relaxed again in the large cell. There is no spin–orbit coupling, dispersion term or vibrational energy. Each run's spin is collinear and fixed. Open shells with no net spin were tried only on dangling bonds in a covalent crystal, or where some moments had turned over by themselves. Holes on separate anions were mostly tried only with parallel spins, so their net spin is undecided.", "known_error": "Against 60 measured levels of pairs, most of them in Si and none a deep one in an oxide, this method's HSE06 missed by 0.09 eV on average and by at most 0.42, so close levels or spins may be in the wrong order, and 14 of the 60 came out metastable or at or beyond a band's edge. Against 18 measured binding energies HSE06 missed by 0.21 eV on average and by at most 0.74, nearly always binding too strongly. Other functionals' values weren't checked against measurements. Levels in wide-gap oxides and nitrides are probably less sure, since they move with the share of exact exchange. The large cell moved about 95% of r²SCAN's levels and bindings by 0.09 eV or less, though it tends to move a layered host's further. Searching 61 defects again, with three times the random moves, found a lower state in HSE06 for 5 of them, by 0.2 to 0.5 eV, and at 7 of 183 stable charges.", "definitions": "The two parts are nearest neighbours of their kinds of site, and an interstitial lies beside its partner or on an atom beside it. A binding energy is the separate parts' energy less the pair's, so it's positive where they attract. At a fixed charge the parts share it in the cheapest way that their counted states allow, which may leave a hole (h⁺) or an electron (e⁻) to the crystal. At a given Fermi level each has its own stable charge, and electrons come and go at that level. A neutral defect is the lowest of its neutral state and its charged ones with their carriers given to the crystal, at the band's edge or self-trapped. Each charge has the lowest sites, shape and spin that were found for it, so a level may join states on unlike sites. Levels are thermodynamic. Stable charges, structures and unlabelled values are HSE06's. A level at or just beyond an edge is of a localised state, and may lie inside the real gap, above all where HSE06's is too narrow. Another functional's values are for the same charges, from its own valence band, and may lie outside its own gap. They're left out where no such state was obtained in it, or its lowest isn't counted. A state isn't counted if a carrier has over 30% of its weight spread on the far half of the atoms, so shallow, hydrogen-like levels are missing, and such a donor or acceptor shows as charged across the gap. Nor is one in which the host breaks down at an extreme charge, by joining its anions with more holes than the parts bring or by further atoms leaving their sites, though most that have a milder charge's shape do count, as do most pairs with v_O at +2. Such states weren't searched in full. A state's energy is its cell's less the perfect cell's, with its electrons exchanged at the valence band's top and no reservoir for its atoms. Its nearest atoms are in Å from its middle. An atom's moment is the spin in its share of the cell, which can be a neighbour's dangling bond's. A small v is a vacancy.", "notes_with_values_in_HSE06_unless_they_name_another_method": [], "band_gap_eV": {"HSE06": 1.35, "r2SCAN": 0.96}, "binding_energies": {"at_fixed_charge": [{"reaction": "Si_As(-1) + Si_Ga(+1) → Si_As–Si_Ga(0)", "binding_eV": {"HSE06": 0.61, "r2SCAN": 0.58, "r2SCAN_in_the_large_cell": 0.58}}], "by_fermi_level_in_HSE06": [{"fermi_level": "the valence band's top", "reaction": "Si_As(-1) + Si_Ga(+1) → Si_As–Si_Ga(0)", "binding_eV": {"HSE06": 0.61}}, {"fermi_level": "mid-gap", "reaction": "Si_As(-1) + Si_Ga(+1) → Si_As–Si_Ga(0)", "binding_eV": {"HSE06": 0.61}}, {"fermi_level": "the conduction band's bottom", "reaction": "Si_As(-1) + Si_Ga(+1) → Si_As–Si_Ga(0)", "binding_eV": {"HSE06": 0.61}}], "between_neutral_defects_in_HSE06": {"binding_eV": {"HSE06": 1.96}, "with_their_carriers_in_the_crystal": ["Si_As(-1)", "Si_Ga(+1)"]}, "further_apart_in_r2SCAN": {"charge": 0, "about": "Some pairings beyond nearest neighbours, on the nearest pair's kinds of site, each relaxed once at its spin, with no search. A negative energy means that it's bound more strongly.", "pairings": [{"sites_apart_Å": 4.7, "energy_above_the_nearest_pair_eV": {"r2SCAN": 0.35}}]}}, "stable_charges_in_HSE06": [0], "charge_transition_levels": [], "parts_alone": {"Si_As": {"stable_charges_in_HSE06": [-1], "charge_transition_levels": []}, "Si_Ga": {"stable_charges_in_HSE06": [1], "charge_transition_levels": []}}, "states": [{"method": "HSE06, with r²SCAN's change to the finer mesh in its energy", "charge": 0, "stable_for_fermi_levels_eV": [0.0, 1.35], "net_spin_μB": 0, "structure": "One Si lies on a 4-fold site of As, with 1 Si at 2.34 Å and 3 Ga at 2.40 Å. One Si lies on a 4-fold site of Ga, with 1 Si at 2.34 Å and 3 As at 2.40 Å. Those two atoms are 2.34 Å apart.", "energy_eV": {"HSE06": 7369.722}, "of_which_Kumagai_Oba_correction_eV": 0, "nearest_atoms": ["Si 0.68 0.68 0.68", "Si -0.68 -0.68 -0.68", "Ga 2.08 2.07 -0.68", "Ga -0.68 2.07 2.08", "As 0.67 -2.08 -2.08", "As -2.08 -2.08 0.67", "Ga 2.08 -0.68 2.08", "As -2.08 0.67 -2.08"]}], "search": {"charges_tried": [-2, -1, 0, 1, 2], "r2SCAN_relaxations_in_the_small_cell": 197, "r2SCAN_relaxations_in_the_main_cell": 9, "HSE06_relaxations": 1}, "host_crystal": {"lattice": "relaxed in r²SCAN", "primitive_cell_Å": ["2.8335 -2.8335 0.0000", "-2.8335 0.0000 -2.8333", "2.8335 2.8335 0.0000"], "atoms_Å": ["Ga 0.0000 0.0000 0.0000", "As 1.4167 -1.4167 -1.4167"], "static_permittivity_in_r2SCAN_xx_yy_zz": [13.6, 13.6, 13.6], "supercells": {"small": {"atoms": 64, "nearest_image_Å": 11.3}, "main": {"atoms": 216, "nearest_image_Å": 17.0, "matrix": [[3, 6, 3], [3, 0, 3], [3, 0, -3]], "k_point": [0.23, -0.23, -0.25]}, "large": {"atoms": 440, "nearest_image_Å": 23.7}}}, "run_times": ["search of many r²SCAN relaxations, four at a time, in the small cell, 9 runs (64 atoms): 625 to 1,909 s each on 16 vCPUs (AMD EPYC).", "r²SCAN relaxation, in the main cell: 72 s on 32 vCPUs (AMD EPYC).", "r²SCAN relaxation, in the main cell, 10 runs: 6 to 18 s each on one H100.", "HSE06 band edges, in the primitive cell (2 atoms): 15 s on 32 vCPUs (AMD EPYC).", "r²SCAN band edges, in the primitive cell, 2 runs (2 atoms): 6 to 25 s each on 32 vCPUs (AMD EPYC).", "HSE06 relaxation, in the main cell, 2 runs: 16 to 19 s each on one H100.", "r²SCAN single point, in the main cell on 2×2×2 k-points: 273 s on 32 vCPUs (AMD EPYC).", "r²SCAN single point, in the main cell on 2×2×2 k-points, 4 runs: 11 to 12 s each on one H100.", "r²SCAN single point, in the main cell: 5 s on one H100.", "r²SCAN relaxation, in the large cell, 2 runs: 14 to 19 s each on one H100."]}